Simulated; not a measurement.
{"formula": "GdZn12", "space_group": "I4/mmm", "property": "magnetic moments under pressure", "method": {"name": "r²SCAN, from cells of slightly less and more volume with the shape and atoms relaxed, at 0 K", "program": "dft", "known_error": "In our tests of r²SCAN on three strongly magnetic metals, the net moment's fall with pressure was within 12% of the measured one in two of them, but three times too small in YFe₂, and in 29 crystals whose d ln m/d ln V was 1 or more, another meta-GGA found no magnetic order in half, and typically differed by a factor of two in the rest."}, "notes": ["The remaining notes are on the crystal's structure and ground state.", "r²SCAN can choose the wrong magnetic order in a metal."], "structure": {"cell": {"a": 8.777, "c": 5.121}, "sites": [["Gd", "2a", 0, 0, 0], ["Zn", "8f", 0.25, 0.25, 0.25], ["Zn", "8i", 0.355, 0, 0], ["Zn", "8j", 0.2809, 0.5, 0]], "relaxed_in": "r²SCAN", "starting_structure": "a calculated one from the Open Quantum Materials Database"}, "values": {"log_moment_slope_with_log_volume": 0.04, "hydrostatic_bulk_modulus_GPa": 93.5}, "ground_state": {"method": "r²SCAN", "program": "dft", "energy_above_hull_meV_per_atom": 6, "magnetic_order": "antiferromagnetic"}, "notes_on_the_results": {"notes": ["With 2% less and more volume (steps of 0.02 in ln V), and the shape and atoms relaxed, in the same magnetic order, the pressure changes by +1.96 and −1.78 GPa, which is a bulk modulus of 93.5 GPa. Each 1% of volume changes a by 0.31% and c by 0.38%.", "The integral of the spin density's size, which is 0.59 μB per atom, changes by −0.07% when squeezed and by +0.07% when stretched, so d ln m/d ln V is 0.04."]}, "run_times": {"this_property": ["r²SCAN relaxation in a fixed cell, 7 runs (26 atoms, 250 k-points, spin-polarised): from 40 s (1 step) to 77 s (3 steps) on 16 vCPUs (AMD EPYC), summing to 6.6 min."]}}